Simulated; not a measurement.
{"material": "amorphous SiO₂/largely crystalline HfO₂ with an oxide layer of 50% Ta and 50% W, at 3.6×10¹⁴ cations/cm²", "family": "thinner and thicker dipole layers between amorphous silica and largely crystalline hafnia", "design": {"dopant": "W", "codopant": "Ta", "share": 50, "cations": 4}, "added_cations_1e14_per_cm2": {"Ta": 1.81, "W": 1.81}, "method": "Learned potentials made this structure. NEP89 quenched the two films, and PET-MAD relaxed them, and then, with every mass set to 25 u, melted the middle of the stack at 5000 K, held it at 3200 K for 4.5 ps, cooled it to 1400 K in 9 ps and then to 100 K, and relaxed it. r²SCAN at 500 eV (PAW, Γ point, dipole correction) then relaxed it for up to 12 steps, towards 0.12 eV/Å. Atoms tagged 0 stayed where the potentials put them, and those tagged 2 moved as one body. The undoped stacks' and crystalline oxides' values were calculated beforehand in the DFT code, with the same PAW files. A threshold shift is the vacuum step of a blank, which is the same stack with a layer of HfO₂, less this stack's. The blank's layer has as many cations as this one. What HSE06 adds to the blank is taken from a blank with eight. No cell was tested for whether bonds still join the silica to the hafnia.", "check_against_measurements": "At this dose the method failed its check. With La, Al and Y, mean shifts from the blank were 0.165 V off, where predicting no shift gives 0.166, though the three came out in the measured order. From the stack with no layer, which wasn't the check's zero, they were 0.05 V off. The measured values were interpolated or scaled from other doses, and the other elements and quantities are unchecked at this one. Measured with Ta alone, in other stacks: about +0.1 V from a cap of unknown dose (Sato et al., VLSI Symposium 2008). No measured shift was compared for W.", "limits": "There is no silicon channel, gate metal or fixed charge, and the layer was put at the interface by hand. The potentials have no explicit long-range electrostatics. PET-MAD's energies favour large dipoles more than r²SCAN's do, so it probably exaggerates differences between layers. The slab's free faces can set its gap. The melt's height is fixed by an assumed volume for each oxide, which the added thickness mostly repeats.", "note": "This is one small glass. Its step scatters from glass to glass by 0.6 to 1.2 V, depending on the layer, so only the mean of many is a prediction. A state's shares are as the DFT code divides it among the atoms, and another division would give other shares.", "zero_of_the_shifts": "The blank only adds HfO₂ to HfO₂, which should shift nothing, yet its vacuum step lies 0.21 ± 0.05 V from that of the stack with no layer, for an unknown cause. So the zero of these shifts is unsure by about that much, and those from the blank were mostly more negative than the measured ones. This layer's mean shift is negative from the blank and positive from the stack with no layer, so the calculation doesn't show which way it moves a threshold.", "threshold_shift_of_all_cells_V": {"mean": -0.165, "standard_error": 0.078, "cells": 126, "mean_from_the_stack_with_no_layer": 0.047}, "r2SCAN": {"vacuum_step_hafnia_less_silica_eV": -0.688, "slab_gap_eV": 3.677, "highest_filled_state_shares": {"O": 0.95, "Si": 0.0, "Hf": 0.05, "Ta": 0.0, "W": 0.0}, "lowest_empty_state_shares": {"O": 0.39, "Si": 0.02, "Hf": 0.09, "Ta": 0.01, "W": 0.49}, "threshold_shift_V": -0.7, "largest_force_left_eV_per_angstrom": 0.091, "dopants": {"Ta": {"effective_coordination_number": 4.8, "oxygen_bond_angstrom": 1.904, "share_of_its_oxygens_on_Si": 0.5, "share_of_its_oxygens_on_Hf": 0.5}, "W": {"effective_coordination_number": 4.29, "oxygen_bond_angstrom": 1.803, "share_of_its_oxygens_on_Si": 0.33, "share_of_its_oxygens_on_Hf": 0.56}}, "Si_O_Si_bridges": 44, "oxygens_on_one_Si": 8, "O_O_bonds": 0}, "structure_from_the_learned_potentials": {"cell_angstrom": [10.5, 10.5, 28.0], "elements": "O O Si O Si O O O O O Si Si O O O O O O O Si O O Si O O O O O Si O O O O Si O Si O Si O O Si O O O Si O O O Si O Si Si Si Si Si O O O O O O O O O Si Si Si Si O Si O Si O O O Hf O O O O O O O Hf Hf O O O O O Hf Hf O O O O O O Hf Hf O O Hf O Hf O O Hf Hf O Hf Hf O O Hf O Hf O O Hf O O O O O O Hf O Hf O O Hf O O O Hf O Hf Hf O O Hf Hf O O O O O Ta O O W O O Ta O O O W", "tags": "111011001000011111000100110010101011101010011011010000000011000001111111212212121112222111212211112111111221122112221222212122221122111211222112111111111111111", "positions_angstrom": [[2.995, 4.432, 12.228], [10.127, 4.271, 9.197], [2.492, 0.495, 9.205], [2.556, 7.418, 8.521], [2.417, 0.312, 11.889], [4.572, 2.722, 11.181], [2.048, 0.667, 7.694], [3.734, 3.728, 5.76], [2.029, 9.491, 9.41], [0.396, 8.59, 7.476], [4.088, 7.032, 8.171], [5.14, 9.681, 6.642], [4.251, 5.845, 7.083], [2.034, 1.302, 13.124], [5.111, 7.924, 12.259], [8.846, 4.26, 11.882], [0.289, 7.803, 10.08], [1.742, 6.528, 11.712], [7.866, 5.01, 7.371], [4.957, 4.532, 6.445], [5.914, 10.472, 7.843], [8.282, 10.494, 9.056], [1.022, 4.642, 8.334], [4.654, 8.32, 7.381], [6.493, 1.336, 10.336], [6.423, 9.06, 10.146], [7.579, 8.41, 7.672], [7.849, 2.363, 8.111], [9.79, 3.647, 10.693], [9.134, 9.117, 5.6], [0.732, 3.856, 11.428], [1.551, 3.405, 7.422], [6.942, 4.408, 9.686], [1.189, 8.236, 8.824], [7.592, 8.379, 12.728], [0.916, 7.936, 11.608], [7.158, 6.744, 10.814], [7.139, 3.821, 8.191], [5.394, 5.138, 11.641], [9.204, 5.132, 5.228], [1.883, 4.982, 11.195], [6.347, 9.361, 5.566], [3.873, 10.435, 5.968], [2.085, 4.986, 9.546], [6.586, 8.103, 11.488], [7.524, 7.031, 5.485], [10.331, 3.589, 14.092], [1.871, 1.153, 10.568], [2.306, 0.413, 6.11], [4.054, 0.949, 9.255], [7.704, 5.474, 5.823], [7.001, 9.549, 8.666], [0.225, 5.644, 5.616], [2.143, 3.384, 5.88], [7.676, 8.526, 6.046], [5.615, 3.677, 7.662], [6.231, 4.824, 5.416], [2.024, 1.841, 5.377], [4.994, 6.465, 9.404], [9.116, 2.175, 10.418], [0.423, 7.21, 5.16], [0.58, 5.734, 7.21], [1.295, 9.807, 5.445], [1.266, 4.502, 5.051], [0.193, 8.676, 5.885], [6.101, 5.653, 10.304], [8.916, 4.273, 13.527], [7.934, 1.496, 9.528], [8.835, 5.826, 13.985], [4.876, 1.256, 10.622], [5.039, 3.577, 13.69], [4.523, 3.934, 12.218], [9.189, 6.939, 21.114], [3.898, 3.05, 18.311], [7.439, 9.692, 22.888], [5.692, 8.403, 22.508], [3.91, 0.354, 19.138], [2.193, 4.419, 20.924], [7.636, 8.376, 18.742], [3.943, 2.009, 22.946], [4.246, 6.936, 15.247], [8.81, 10.411, 16.976], [2.387, 2.663, 15.851], [9.195, 3.161, 22.512], [0.44, 0.575, 21.413], [5.697, 4.411, 20.927], [0.445, 2.009, 22.941], [5.667, 8.14, 17.257], [0.465, 0.154, 19.329], [7.398, 5.639, 19.287], [9.19, 8.404, 22.506], [9.084, 9.859, 18.911], [3.936, 9.694, 22.882], [7.44, 7.252, 22.934], [5.676, 0.242, 17.164], [2.265, 0.142, 17.07], [3.912, 5.559, 19.235], [6.057, 3.196, 16.566], [7.441, 5.82, 21.408], [7.118, 9.86, 15.872], [7.363, 0.324, 19.373], [2.217, 5.459, 17.169], [5.689, 9.533, 18.819], [0.428, 3.293, 18.523], [2.25, 9.557, 18.76], [3.938, 7.254, 22.934], [3.941, 4.449, 22.88], [2.177, 4.225, 18.751], [10.455, 9.65, 16.043], [0.436, 9.695, 22.878], [3.939, 5.822, 21.408], [7.332, 6.823, 17.51], [4.616, 1.53, 15.172], [7.445, 2.007, 22.949], [3.941, 0.575, 21.42], [0.442, 4.45, 22.875], [3.978, 6.884, 17.595], [5.695, 9.662, 20.929], [2.192, 6.942, 21.11], [5.695, 3.158, 22.514], [2.194, 1.69, 21.126], [7.713, 7.769, 15.692], [5.69, 6.936, 21.118], [3.977, 8.319, 19.08], [2.188, 9.665, 20.924], [9.193, 4.414, 20.924], [2.194, 3.161, 22.51], [5.694, 1.686, 21.132], [3.827, 1.392, 17.062], [2.223, 7.967, 17.384], [9.192, 1.69, 21.128], [7.442, 0.573, 21.421], [0.522, 5.791, 19.224], [10.405, 8.57, 17.906], [0.016, 7.666, 15.446], [2.19, 8.406, 22.503], [2.911, 9.039, 14.097], [5.839, 4.12, 18.704], [0.44, 5.824, 21.402], [7.445, 4.448, 22.882], [9.185, 9.665, 20.927], [9.221, 4.296, 18.822], [0.566, 6.703, 17.28], [0.441, 7.254, 22.93], [9.17, 5.733, 17.298], [0.292, 0.969, 15.262], [5.712, 5.596, 17.349], [10.237, 7.869, 12.673], [1.21, 2.302, 14.513], [7.59, 3.192, 18.68], [9.013, 9.6, 14.632], [4.409, 8.209, 14.017], [7.628, 3.529, 14.165], [1.712, 9.332, 11.914], [8.921, 7.736, 14.022], [5.576, 9.378, 14.629], [4.082, 0.249, 11.704], [7.153, 1.101, 14.863], [6.098, 2.583, 14.932]]}, "structure_after_r2SCAN": {"cell_angstrom": [10.5, 10.5, 28.0], "elements": "O O Si O Si O O O O O Si Si O O O O O O O Si O O Si O O O O O Si O O O O Si O Si O Si O O Si O O O Si O O O Si O Si Si Si Si Si O O O O O O O O O Si Si Si Si O Si O Si O O O Hf O O O O O O O Hf Hf O O O O O Hf Hf O O O O O O Hf Hf O O Hf O Hf O O Hf Hf O Hf Hf O O Hf O Hf O O Hf O O O O O O Hf O Hf O O Hf O O O Hf O Hf Hf O O Hf Hf O O O O O Ta O O W O O Ta O O O W", "tags": "111011001000011111000100110010101011101010011011010000000011000001111111212212121112222111212211112111111221122112221222212122221122111211222112111111111111111", "positions_angstrom": [[2.978, 4.477, 12.186], [10.125, 4.276, 9.188], [2.504, 0.486, 9.195], [2.556, 7.418, 8.521], [2.419, 0.406, 11.879], [4.525, 2.818, 10.994], [2.048, 0.667, 7.694], [3.734, 3.728, 5.76], [2.035, 9.486, 9.411], [0.396, 8.59, 7.476], [4.088, 7.032, 8.171], [5.14, 9.681, 6.642], [4.251, 5.845, 7.083], [2.025, 1.426, 13.073], [5.075, 7.962, 12.171], [8.782, 4.275, 11.859], [0.278, 7.823, 10.067], [1.789, 6.616, 11.683], [7.866, 5.01, 7.371], [4.957, 4.532, 6.445], [5.914, 10.472, 7.843], [8.276, 10.499, 9.069], [1.022, 4.642, 8.334], [4.654, 8.32, 7.381], [6.497, 1.369, 10.348], [6.386, 9.081, 10.114], [7.579, 8.41, 7.672], [7.849, 2.363, 8.111], [9.764, 3.685, 10.694], [9.134, 9.117, 5.6], [0.692, 3.958, 11.442], [1.551, 3.405, 7.422], [6.961, 4.432, 9.677], [1.189, 8.236, 8.824], [7.57, 8.478, 12.659], [0.939, 8.016, 11.575], [7.173, 6.786, 10.792], [7.139, 3.821, 8.191], [5.391, 5.189, 11.604], [9.204, 5.132, 5.228], [1.861, 5.059, 11.181], [6.347, 9.361, 5.566], [3.873, 10.435, 5.968], [2.075, 5.012, 9.538], [6.567, 8.141, 11.451], [7.524, 7.031, 5.485], [10.271, 3.731, 14.068], [1.883, 1.198, 10.523], [2.306, 0.413, 6.11], [4.072, 0.902, 9.233], [7.704, 5.474, 5.823], [7.001, 9.549, 8.666], [0.225, 5.644, 5.616], [2.143, 3.384, 5.88], [7.676, 8.526, 6.046], [5.615, 3.677, 7.662], [6.231, 4.824, 5.416], [2.024, 1.841, 5.377], [5.017, 6.484, 9.382], [9.122, 2.196, 10.415], [0.423, 7.21, 5.16], [0.58, 5.734, 7.21], [1.295, 9.807, 5.445], [1.266, 4.502, 5.051], [0.193, 8.676, 5.885], [6.128, 5.688, 10.282], [8.853, 4.376, 13.504], [7.939, 1.506, 9.536], [8.782, 5.947, 13.887], [4.873, 1.306, 10.584], [5.015, 3.574, 13.552], [4.498, 3.971, 12.101], [9.173, 7.141, 20.937], [3.854, 3.228, 18.23], [7.424, 9.894, 22.71], [5.676, 8.605, 22.331], [3.909, 0.547, 18.961], [2.178, 4.621, 20.747], [7.641, 8.582, 18.53], [3.927, 2.211, 22.769], [4.236, 7.038, 15.133], [8.826, 10.598, 16.796], [2.4, 2.865, 15.761], [9.18, 3.362, 22.335], [0.425, 0.777, 21.236], [5.681, 4.613, 20.75], [0.429, 2.211, 22.764], [5.656, 8.275, 17.118], [0.458, 0.366, 19.15], [7.382, 5.837, 19.125], [9.174, 8.606, 22.329], [9.077, 10.068, 18.736], [3.921, 9.895, 22.705], [7.425, 7.454, 22.757], [5.691, 0.375, 17.004], [2.3, 0.317, 16.899], [3.901, 5.746, 19.069], [5.866, 3.206, 16.493], [7.425, 6.022, 21.231], [7.132, 10.004, 15.745], [7.352, 0.52, 19.195], [2.2, 5.642, 17.013], [5.687, 9.691, 18.66], [0.405, 3.49, 18.353], [2.232, 9.742, 18.584], [3.922, 7.456, 22.757], [3.925, 4.651, 22.702], [2.155, 4.405, 18.593], [10.471, 9.829, 15.88], [0.421, 9.897, 22.701], [3.924, 6.024, 21.231], [7.313, 6.97, 17.362], [4.565, 1.555, 14.994], [7.429, 2.209, 22.772], [3.926, 0.777, 21.243], [0.427, 4.652, 22.698], [3.957, 7.052, 17.442], [5.679, 9.864, 20.752], [2.176, 7.144, 20.933], [5.68, 3.36, 22.337], [2.178, 1.892, 20.948], [7.72, 7.934, 15.569], [5.675, 7.138, 20.94], [3.956, 8.51, 18.914], [2.173, 9.867, 20.747], [9.178, 4.616, 20.747], [2.178, 3.363, 22.333], [5.678, 1.888, 20.955], [3.847, 1.575, 16.94], [2.219, 8.148, 17.211], [9.176, 1.892, 20.951], [7.427, 0.774, 21.244], [0.499, 5.99, 19.063], [10.427, 8.774, 17.753], [0.013, 7.813, 15.313], [2.174, 8.608, 22.326], [2.906, 9.171, 14.042], [5.788, 4.288, 18.549], [0.424, 6.026, 21.225], [7.43, 4.65, 22.705], [9.169, 9.867, 20.75], [9.198, 4.481, 18.647], [0.559, 6.886, 17.142], [0.426, 7.456, 22.753], [9.159, 5.915, 17.136], [0.302, 1.172, 15.174], [5.703, 5.728, 17.167], [10.241, 7.943, 12.6], [1.223, 2.5, 14.426], [7.562, 3.403, 18.482], [9.045, 9.747, 14.473], [4.391, 8.317, 13.921], [7.563, 3.677, 14.183], [1.709, 9.424, 11.887], [8.921, 7.851, 13.944], [5.588, 9.462, 14.502], [4.088, 0.357, 11.717], [7.133, 1.198, 14.683], [6.032, 2.634, 14.833]]}, "run_times": ["melt and quench of 2 cells with the learned potential PET-MAD, 64 runs (159 atoms): 2,509 to 5,052 s each on 4 vCPUs (AMD EPYC, Intel Xeon).", "r²SCAN relaxation, 128 runs (159 atoms): 104 to 680 s each on 16 vCPUs (AMD EPYC, Intel Xeon).", "HSE06 single point, 4 runs (159 atoms): 399 to 726 s each on 16 vCPUs (AMD EPYC)."]}